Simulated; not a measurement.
{"formula": "Tl3Cu2Br2Cl5", "space_group": "I4/mmm", "property": "magnetic ground state among collinear orders", "method": {"name": "r²SCAN+U+rVV10 (U = 3 eV on Cu)", "program": "dft", "known_error": "It can choose the wrong order, or give one to a crystal that really has none, and on three antiferromagnets of divalent Cu in our tests, r²SCAN with a U made the strongest coupling 1.3 to 1.9 times the measured one. Its competing phases and elements may have used any of our builds. Put on one zero, their energies agreed within 0.13 meV per atom in nine of ten, but about one magnetic run in fifty ended in another state."}, "notes": ["The moments are spins alone, and a site's is that within a sphere whose radius is about 0.4 of its atom's shortest bond.", "A label such as Cl2 counts that element's sites, in the structure's order.", "The values with spin–orbit coupling rest on a further run, with no atom moved and the spins started along c. All the others leave it out."], "caution": "Some of these results are doubtful; see the notes after them.", "structure": {"cell": {"a": 4.878, "c": 25.089}, "sites": [["Tl", "2a", 0, 0, 0], ["Tl", "4e", 0, 0, 0.1766], ["Cu", "4e", 0, 0, 0.4054], ["Br", "4e", 0, 0, 0.3068], ["Cl", "2b", 0, 0, 0.5], ["Cl", "8g", 0, 0.5, 0.0927]], "relaxed_in": "r²SCAN+U+rVV10 (U = 3 eV on Cu)", "starting_structure": "a calculated one from the Alexandria database"}, "values": {"magnetic_order": "antiferromagnetic", "kind_of_order_is_decided_in_this_method": true, "net_moment_μB_per_formula_unit": 0.0, "site_moments_μB": {"Cu": [0.42, -0.42], "Br": [0.1, -0.1], "Cl2": [0.08, -0.08]}, "with_spin_orbit": {"sizes_of_spin_moments_μB": {"Cu": 0.4}}, "without_it_on_the_same_k_points": {"sizes_of_spin_moments_μB": {"Cu": 0.4}}, "list_of_orders": [{"order": "spins opposed in all of the Cu–Cu pairs at 4.79 Å, none at 4.82 Å and none at 8.61 Å", "energy_meV_per_magnetic_atom": -37}, {"order": "the ground state's order (spins opposed in all of the Cu–Cu pairs at 4.79 Å, none at 4.82 Å and all at 8.61 Å)", "energy_meV_per_magnetic_atom": -36}, {"order": "spins opposed in all of the Cu–Cu pairs at 4.79 Å, half at 4.82 Å and half at 8.61 Å (0.2 μB on Cu)", "energy_meV_per_magnetic_atom": -7.8}, {"order": "parallel spins (0.2 μB on Cu)", "energy_meV_per_magnetic_atom": -2.6}, {"order": "no moments", "energy_meV_per_magnetic_atom": 0}]}, "ground_state": {"method": "r²SCAN+U+rVV10", "program": "dft", "energy_above_hull_meV_per_atom": 26}, "notes_on_the_results": {"notes": ["By their coarse meshes of k-points, the list's energies can be several meV off.", "Spins are opposed in all of the Cu–Cu pairs at 4.75 Å and in none at 4.88 Å. The spins form alternating (001) layers, 4.8 to 7.8 Å apart. The pairs that Cl bridges at over 140° are Cu–Cl–Cu at 4.75 Å (180°), all opposed; and Cu–Cl–Cu at 4.88 Å (178°), all parallel.", "This is the lowest state found from ten collinear starts. The list's distances and energies, per Cu, are from rougher runs with fewer k-points, on the structure relaxed from parallel spins. With the two compared states relaxed and with the full k-points, this state lies 26 meV per Cu below the state without moments. The order that is lowest in the list has no final run to set against this one, so the pattern of the opposed spins is in doubt. The list leaves out further states, from −2.4 up.", "The electrons with a U may settle in several states, and this is the lowest that a search found in this cell.", "The crystal comes out as a metal with its U, which suits insulators: a U favours moments, and an order of charges or orbitals that would open a gap can be missed."]}}